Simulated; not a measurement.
{"formula": "Tl2SeO4", "space_group": "Pnma", "property": "relaxed structure and ground state", "method": {"name": "rev-vdW-DF2", "program": "VASP 6.6.1", "in_general": "The crystal is relaxed with density functional theory in VASP, a plane-wave PAW code, using rev-vdW-DF2, a nonlocal van der Waals functional, with spin. DFT starts from a learned potential's guess (PET-MAD or PET-OMat) where that lies near the starting structure, and from the starting structure too where the guess goes far. A few collinear magnetic orders are tried wherever a moment survives, and the relaxation keeps the starting symmetry unless such an order lowers it. All this is at 0 K, for perfectly ordered crystals, without zero-point energy, spin–orbit coupling or a Hubbard U. VASP gives the energies, forces and stresses, and our own optimiser moves the atoms and the cell, with the stress corrected for the finite cutoff.", "caveats": ["Spin–orbit coupling, which is left out, may narrow this gap. In our tests on 202 insulators with thallium, pooled over methods from PBE and r²SCAN to hybrids and G₀W₀, it took 0.15 eV off the gap in the median, and up to 1.0."]}, "structure": {"cell": {"a": 7.976, "b": 6.007, "c": 11.03}, "sites": [["Tl", "4c", 0.01, 0.25, 0.2109], ["Tl", "4c", 0.3314, 0.25, 0.9187], ["Se", "4c", 0.2845, 0.25, 0.5741], ["O", "4c", 0.2203, 0.25, 0.4284], ["O", "4c", 0.4937, 0.25, 0.5834], ["O", "8d", 0.2063, 0.02, 0.6399]], "relaxed_in": "rev-vdW-DF2", "starting_structure": "a measured one from the Crystallography Open Database", "before_relaxation": {"space_group": "Pnma", "cell": {"a": 7.938, "b": 6.084, "c": 10.965}, "sites": [["Tl", "4c", 0.0017, 0.25, 0.2162], ["Tl", "4c", 0.3283, 0.25, 0.9164], ["Se", "4c", 0.2915, 0.25, 0.5784], ["O", "4c", 0.218, 0.25, 0.4399], ["O", "4c", 0.495, 0.25, 0.5768], ["O", "8d", 0.2202, 0.032, 0.6448]]}}, "values": {"volume_Å3_per_atom": 18.87, "density_g_per_cm3": 6.93, "formation_energy_eV_per_atom": -0.874, "band_gap_eV": 3.15, "least_direct_gap_eV": 3.15, "magnetic_order": "none"}, "measured": ["Measured at 30 K: a = 7.938 Å, b = 6.084 Å and c = 10.965 Å (Journal of Solid State Chemistry 177, 1127, 2004; COD 1533173). The relaxed volume is 0.2% smaller. In the measured cell, the relaxed fractional coordinates put every atom within 0.15 Å of its measured place. One Se atom's 4 nearest O in the measured crystal lie at a mean of 1.62 Å, and in the relaxed one the same atoms lie at a mean of 1.68 Å. Either the calculation or the measurement may be at fault, since published coordinates are often much less sure than the cell."], "notes_on_the_results": {"notes": ["Relaxed Tl₂SeO₄: space group Pnma, 28 atoms in the primitive cell, 18.87 Å³ per atom, 6.93 g/cm³", "Neighbours: Tl1 has 9 O at 2.77 to 3.32 Å. Tl2 has 5 O (1 at 2.69, 2 at 2.95 and 2 at 3.03 Å) [2 more O at 3.36 Å]. Se has 4 O (1 at 1.67, 2 at 1.68 and 1 at 1.69 Å) [SeO₄ tetrahedron]. O1 has 1 Se at 1.69 Å and 4 Tl (1 at 2.77, 1 at 2.93 and 2 at 3.03 Å). O2 has 1 Se at 1.67 Å and 4 Tl (1 at 2.69, 1 at 3.25 and 2 at 3.32 Å). O3 has 1 Se at 1.68 Å and 3 Tl (1 at 2.88, 1 at 2.89 and 1 at 2.95 Å). The shortest Tl–Se distance is 3.58 Å and Tl–Tl 3.98 Å.", "DFT ends in this structure from the starting structure. From a learned potential's guess it ends with 20 of the 28 atoms over 0.15 Å from their places here, by up to 0.38 Å for O. That is 11 meV lower for all 28 atoms together.", "Formation energy: −0.874 eV per atom, from hcp Tl (space group P6_3/mmc), trigonal Se (space group P3_121) and O₂ molecules.", "Magnetism: no moments survive from a start with parallel spins.", "Band gap (rev-vdW-DF2): 3.15 eV, direct, at a point near k = (0.37, 0, 0). Spin–orbit coupling, which is left out, may narrow this gap. In our tests on 202 insulators with thallium, pooled over methods from PBE and r²SCAN to hybrids and G₀W₀, it took 0.15 eV off the gap in the median, and up to 1.0. Here k is in the reciprocal axes of the conventional cell."]}, "run_times": {"this_calculation": ["The learned potential PET-MAD, first guess at the structure, which DFT may not use (28 atoms): 12 s on 4 vCPUs (AMD EPYC).", "VASP, rev-vdW-DF2 single point, 2 runs (28 atoms, 12 k-points, spin-polarised, light settings): 2.3 to 4.5 min each on 32 vCPUs (AMD EPYC).", "The learned potential PET-OMat, finite-difference Hessian to precondition DFT's relaxation, 5 runs (28 atoms): 9 to 16 s each on 4 vCPUs (AMD EPYC), summing to 68 s.", "VASP, rev-vdW-DF2 relaxation, 5 runs (28 atoms): from 7.4 min to 12 min (both of those: 54 k-points, 3 steps) on 32 vCPUs, summing to 46 min.", "VASP, rev-vdW-DF2 single point with band energies (28 atoms, 16 k-points, bands at 72 k-points): 8.7 min on 32 vCPUs (AMD EPYC).", "Together these used 33 vCPU-hours."]}}